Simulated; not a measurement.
{"formula": "Y3InC3", "space_group": "Pmma", "property": "electric field gradients and quadrupole couplings", "method": {"name": "r²SCAN", "program": "dft", "known_error": "In our tests on 74 crystals, 83 quadrupole couplings of various elements lay typically 10% from the measured ones, and within 25% four times in five, though small ones can be far off."}, "notes": ["The gradients are for atoms at rest. Vzz is the tensor's principal value of largest size. A coupling is the size of eQVzz/h, for the isotope's tabulated quadrupole moment Q (Stone, IAEA, INDC(NDS)-0833, 2021). A site's number counts its element's sites in the structure's order.", "Spin–orbit coupling is left out, which can move the gradients at and beside In. In our tests it moved some heavy elements' by next to nothing, and Bi's in Bi₂Se₃ by over half."], "caution": "Some of these results are doubtful; see the notes after them.", "values": {"sites": {"Y1": {"Vzz_1e21_V_per_m2": 0.65, "asymmetry": 0.8}, "Y2": {"Vzz_1e21_V_per_m2": -4.8, "asymmetry": 0.72}, "In": {"Vzz_1e21_V_per_m2": -12.1, "asymmetry": 0.06, "Vzz_axis": "along c (towards a neighbouring C)", "isotope": "115In", "quadrupole_coupling_size_MHz": 226, "highest_NQR_line_MHz": 37.6}, "C1": {"Vzz_1e21_V_per_m2": 2.1, "asymmetry": 0.16}, "C2": {"Vzz_1e21_V_per_m2": -4.91, "asymmetry": 0.02}}}, "structure": {"cell": {"a": 7.11, "b": 3.585, "c": 10.278}, "sites": [["Y", "2e", 0.25, 0, 0.0399], ["Y", "4j", 0.0138, 0.5, 0.2915], ["In", "2e", 0.25, 0, 0.5049], ["C", "2e", 0.25, 0, 0.2806], ["C", "4j", 0.0074, 0.5, 0.9362]], "relaxed_in": "r²SCAN", "starting_structure": "a guess, made by putting other elements into another crystal's structure, and relaxing or resizing it with learned potentials"}, "ground_state": {"method": "r²SCAN", "program": "dft", "energy_above_hull_meV_per_atom": 21, "magnetic_order": "none"}, "notes_on_the_results": {"notes": ["By Löwdin's projections, In's p orbital along the axis of Vzz holds 0.77 electrons, and the two across it 0.74 each on average. These counts move charge from anions to cations, so they compare only between sites with like neighbours, and to about 0.03 electron. In our tests an imbalance of under 0.2 electron followed the gradient poorly.", "At Y1, Y2, C1 and C2, a coarser mesh of k-points may change the gradient by up to a quarter, or by 0.04 × 10²¹ V/m² where it is small.", "Where the asymmetry is near 1, Vzz's sign and axis say little."]}, "run_times": {"this_property": ["r²SCAN single point with electric field gradients, 2 runs (14 atoms): 4 s (336 k-points) and 15 s (728 k-points) on 16 vCPUs (AMD EPYC).", "r²SCAN single point (14 atoms, 336 k-points): 11 s on 16 vCPUs (AMD EPYC).", "Together these used 8.0 vCPU-minutes."]}}